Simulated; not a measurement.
{"formula": "Cu3Mg(OH)6Cl2", "space_group": "P-3m1", "property": "relaxed structure and ground state", "method": {"name": "revPBE", "program": "dft", "in_general": "The crystal is relaxed with density functional theory in a plane-wave PAW code, using revPBE, a GGA functional, with spin. DFT starts from a learned potential's guess (PET-MAD or PET-OMat) where that lies near the starting structure, and from the starting structure too where the guess goes far. A few collinear magnetic orders are tried wherever a moment survives, and the relaxation keeps the starting symmetry unless such an order lowers it. All this is at 0 K, for perfectly ordered crystals, without zero-point energy, spin–orbit coupling, a Hubbard U or long-range dispersion forces."}, "caution": "Some of these results are doubtful; see the notes after them.", "values": {"volume_Å3_per_atom": 11.76, "density_g_per_cm3": 3.04, "formation_energy_eV_per_atom": -0.93, "band_gap_eV": 0.84, "least_direct_gap_eV": 0.89, "magnetic_order": "antiferromagnetic", "net_spin_moment_μB_per_formula_unit": 0.0, "largest_atomic_spin_moment_μB": 0.61}, "structure": {"cell": {"a": 6.409, "c": 5.953}, "sites": [["Cu", "3e", 0.5, 0, 0], ["Mg", "1a", 0, 0, 0], ["O", "6i", 0.1766, 0.8234, 0.1503], ["H", "6i", 0.2015, 0.7985, 0.3088], ["Cl", "2d", "1/3", "2/3", 0.616]], "relaxed_in": "revPBE", "starting_structure": "a measured one from the Crystallography Open Database", "before_relaxation": {"space_group": "P-3m1", "cell": {"a": 6.273, "c": 5.747}, "sites": [["Cu", "3e", 0.5, 0, 0], ["Mg", "1a", 0, 0, 0], ["O", "6i", 0.1759, 0.8241, 0.1558], ["H", "6i", 0.203, 0.797, 0.283], ["Cl", "2d", "1/3", "2/3", 0.6364]]}}, "measured": ["Measured at 293 K: a = 6.273 Å and c = 5.747 Å (Malcherek and Schlüter, Acta Crystallographica B, 2007; COD 2102738). The relaxed volume is 8.1% larger. In the measured cell, the relaxed fractional coordinates put every atom within 0.15 Å of its measured place."], "notes_on_the_results": {"notes": ["Relaxed Cu₃Mg(OH)₆Cl₂: space group P-3m1, 18 atoms in the primitive cell, 11.76 Å³ per atom, 3.04 g/cm³", "Neighbours: Cu has 4 O at 2.01 Å and 2 Cl at 2.94 Å [CuO₄Cl₂ octahedron, uneven bonds, angles 83 to 97°]. Mg has 6 O at 2.15 Å. O has 1 H at 0.98 Å, 2 Cu at 2.01 Å and 1 Mg at 2.15 Å. H has 1 O at 0.98 Å, and faces 1 Cl at 2.34 Å (O–H···Cl 158°). Cl has 3 H at 2.34 Å on other atoms and 3 Cu at 2.94 Å. The shortest Cu–Cu distance is 3.20 Å and Cu–Mg 3.20 Å.", "The strongest bonds, judged by their lengths, form layers, and the shortest contact between those is H–Cl at 2.34 Å. Between atoms other than H it is O–Cl at 3.27 Å.", "DFT ends in this structure both from the starting structure and from a learned potential's guess.", "Formation energy: −0.930 eV per atom, from fcc Cu (space group Fm-3m), hcp Mg (space group P6_3/mmc), O₂ molecules, H₂ molecules and Cl₂ molecules.", "Magnetism: antiferromagnetic, with no net moment. Spins are opposed in 2/3 of the Cu–Cu pairs at 3.20 Å. The moments within atomic spheres, whose radii are about 0.4 of each atom's shortest bond and so grow with it, are Cu ±0.60; O ±0.07 and 0.00 μB.", "This is the lowest state found from eight collinear starts. On the structure relaxed from parallel spins, rougher runs with fewer k-points give the states these energies in meV per Cu, by the share of Cu–Cu pairs that are opposed: this order (2/3 at 3.20 Å, 1/3 at 5.54 Å and all at 5.95 Å), −1.8; 1/3 at 3.20 Å, 2/3 at 5.54 Å and none at 5.95 Å, −1.7; 2/3 at 3.20 Å, 1/3 at 5.54 Å and none at 5.95 Å, −1.7; 2/3 at 3.20 Å, 2/3 at 5.54 Å and all at 5.95 Å, −0.2; parallel, 0. With each relaxed and with the full k-points, this state lies 2.7 meV per Cu below parallel spins. The list leaves out further states, from −0.1 up.", "This order shifts atoms by up to 0.02 Å, which is averaged out in the structure above.", "Band gap (revPBE): 0.84 eV, indirect. The least direct gap is 0.89 eV. That is in the zone of the magnetic cell, which is twice as large as the crystal's primitive cell and folds its bands."]}, "run_times": {"this_calculation": ["revPBE single point, 9 runs: from 4 s (18 atoms, 80 k-points, light settings) to 43 s (18 atoms, 288 k-points, spin-polarised) on 4 vCPUs (AMD EPYC), summing to 2.2 min.", "revPBE single point, 4 runs (36 atoms, spin-polarised, light settings): from 5 s (36 k-points) to 14 s (40 k-points) on 16 vCPUs, summing to 34 s.", "revPBE relaxation, 6 runs (spin-polarised): from 6 s (18 atoms, 288 k-points, 2 steps) to 69 s (36 atoms, 144 k-points, 2 steps) on 16 vCPUs, summing to 2.6 min.", "revPBE relaxation (18 atoms, 4×4×4 k-mesh, spin-polarised, 7 steps): 38 s on 4 vCPUs (AMD EPYC).", "revPBE single point with band energies, 2 runs (36 atoms, 144 k-points, spin-polarised): 32 s (bands at 23 k-points) and 4.4 min (bands at 103 k-points) on 16 vCPUs.", "Together these used 2.3 vCPU-hours."]}}